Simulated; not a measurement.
{"formula": "Mn5As", "space_group": "Cmmm", "property": "orbital make-up of the electronic states", "method": {"name": "r²SCAN, with Löwdin's projections of the states", "program": "our DFT code", "known_error": "In our tests on 61 crystals, our DFT code and VASP agreed within 0.05 eV on a centre and 1 point on a share nine times in ten, but another choice of orbitals often changes a share by 10 to 60% of itself, and typically moves a centre by 0.1 eV, or by 0.3 for an early metal's d and 0.7 for a metal's p."}, "notes": ["Our DFT code projects the states on free atoms' orbitals, made orthogonal by Löwdin's method, and our own script averages over energy, so counts and shares are approximate.", "A shell's centre is the mean energy of the middle 80% of its filled states, over all its element's atoms, and its marks are the means around their 10% and 90% points. Its count includes its share of the bonds, so a formally empty shell has one too.", "Energies are from the Fermi level, and states are counted down to −12 eV, or −17 for As 4s and As 4p. A shell may have gaps between its marks, so its centre is a mean and needn't be a level. Weight in a distant band can pull a mark far out, and the centre too.", "Densities of states are of both spins, and are converged to about 5%, except beside narrow peaks and in dips. Those at the Fermi level are averaged over about 0.1 eV, so beside a steep edge they take in its tail.", "The rest of the states lies in shells that aren't named, such as most elements' outer s, or in no orbital, as between the atoms. Most metals' empty p shells aren't projected on, so their neighbours' counts and shares take in part of that weight.", "The remaining notes are on the crystal's structure and ground state.", "A non-collinear magnetic order, of which none was calculated, may be lower.", "r²SCAN can give a metal moments that are too large, or that the real one lacks, and can choose the wrong order.", "r²SCAN's large moments on Mn made several metals' volumes over 5% too large in our tests."], "caution": "The crystal's structure or ground state is in some doubt; see the notes after the results.", "structure": {"cell": {"a": 3.931, "b": 11.192, "c": 3.921}, "sites": [["Mn", "2a", 0, 0, 0], ["Mn", "4i", 0, 0.3331, 0], ["Mn", "4j", 0, 0.1681, 0.5], ["As", "2c", 0.5, 0, 0.5]], "relaxed_in": "r²SCAN", "starting_structure": "a calculated one from the Alexandria database"}, "values": {"filled_shells": {"Mn 3d": {"electrons_per_atom": 5.7, "centre_eV": -3.02, "lower_mark_eV": -4.6, "upper_mark_eV": -0.9}, "As 4s": {"electrons_per_atom": 1.7, "centre_eV": -12.21, "lower_mark_eV": -13.0, "upper_mark_eV": -6.2}, "As 4p": {"electrons_per_atom": 4.2, "centre_eV": -4.67, "lower_mark_eV": -6.8, "upper_mark_eV": -1.4}}, "states_at_the_fermi_level_per_eV_per_atom": 0.55, "mean_states_per_eV_per_atom_in_ranges_from_the_fermi_level": {"−1.5 to 0 eV": 0.66, "−0.3 to 0 eV": 0.65, "0 to 0.3 eV": 0.61, "0 to 1.5 eV": 0.84}, "shares_at_the_fermi_level_percent": {"Mn 3d": 74, "As 4p": 6, "As 4s": 1, "the rest": 20}, "states_at_the_fermi_level_per_eV_per_atom_of_its_element": {"Mn 3d": 0.49, "As 4s": 0.017, "As 4p": 0.19}}, "ground_state": {"method": "r²SCAN", "program": "our DFT code", "energy_above_hull_meV_per_atom": 80, "magnetic_order": "ferrimagnetic", "kind_of_order_is_decided_in_this_method": false}, "notes_on_the_results": {"notes": ["Within 1.5 eV of the Fermi level the density of states, per eV and atom and averaged over about 0.1 eV, is highest (1.44) at +1.45 eV. Within 1.5 eV of the Fermi level it is lowest (0.50) at −0.90 eV.", "The remaining notes are on the crystal's structure and ground state.", "The magnetic order is undecided, since most of the net moment is that of Mn spins, alone or in chains or layers, on which the other spins' couplings largely cancel, and no order was obtained that differs only in that these alternate.", "In its magnetic order, a distortion shifts atoms by up to 0.07 Å, which is averaged out in the structure that is given."]}, "run_times": {"this_property": ["Our DFT code, r²SCAN single point with density of states (6 atoms, 900 k-points, 5,508-point k-mesh for the density of states, spin-polarised): 2.0 min on 16 vCPUs (Intel Xeon)."]}}